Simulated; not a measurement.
{"formula": "Pb2ZrTiO6", "space_group": "Cc", "property": "refractive index and optical absorption", "method": {"name": "r²SCAN by independent particles, moved to HSE06's gap, without excitons, local fields, phonons or spin–orbit coupling", "program": "dft", "known_error": "In our tests on 54 crystals with direct gaps over 1.2 eV, it missed the refractive index measured below the gap by 3% on average, while Abbe numbers were about a quarter too high, and absorption near the edge was often only half the measured."}, "notes": ["If p, d or f levels of Pb form a band edge, spin–orbit coupling mixes them, which can brighten a weak or forbidden transition, though not one that parity forbids, and can shrink the spread between polarisations.", "The onsets share the error of HSE06's gap. In our tests on 25 oxides of early transition metals to which it gave 2 to 4 eV, HSE06 missed the measured gap, mostly an edge of absorption, by 0.4 eV on average, and was usually too wide.", "The remaining notes are on the crystal's structure and ground state.", "In a wide-gap oxide of Ti, V, Nb, Ta, Mo or W, the gap in r²SCAN is typically 0 to 15% below the measured edge of absorption, by our tests.", "With spin–orbit coupling a gap in r²SCAN is usually too narrow, so it needn't be nearer the real one than the gap without."], "caution": "Some of these results are doubtful; see the notes after them.", "structure": {"cell": {"a": 11.705, "b": 11.533, "c": 8.105, "beta": 90.77}, "sites": [["Pb", "4a", -0.0133, 0.0025, -0.0033], ["Pb", "4a", 0, 0.4952, 1], ["Pb", "4a", 0.2409, 0.2572, 0.0017], ["Pb", "4a", 0.2436, 0.2557, 0.4918], ["Zr", "4a", 0.0159, 0.2474, 0.7294], ["Zr", "4a", 0.2653, 0.0022, 0.2283], ["Ti", "4a", 0.0086, 0.246, 0.2319], ["Ti", "4a", 0.2611, 0.4982, 0.2378], ["O", "4a", 0.0338, 0.2599, 0.9815], ["O", "4a", 0.0393, 0.2432, 0.4643], ["O", "4a", 0.1518, 0.1338, 0.2075], ["O", "4a", 0.1592, 0.3785, 0.7105], ["O", "4a", 0.1631, 0.3767, 0.2227], ["O", "4a", 0.1607, 0.1377, 0.7253], ["O", "4a", 0.2842, 0.4972, 0.9678], ["O", "4a", 0.2923, 0.0151, 0.4749], ["O", "4a", 0.4057, 0.3729, 0.7128], ["O", "4a", 0.4068, 0.1192, 0.2029], ["O", "4a", 0.4039, 0.3874, 0.2187], ["O", "4a", 0.4163, 0.1241, 0.729]], "relaxed_in": "r²SCAN", "starting_structure": "a calculated one from the Open Quantum Materials Database"}, "values": {"refractive_index_at_long_wavelengths": 2.36, "electronic_permittivity": 5.57, "refractive_index_at_589_nm": 2.45, "refractive_index_at_589_nm_by_polarisation": {"at 31° from a": 2.39, "at 32° from c": 2.47, "along b": 2.49}, "birefringence_at_long_wavelengths": 0.085, "birefringence_at_589_nm": 0.101, "abbe_number": 21, "onset_of_direct_absorption_at_1_per_μm_eV": 4.0, "onset_above_band_gap_eV": 0.17, "onset_of_direct_absorption_at_10_per_μm_eV": 4.53, "direct_absorption_at_589_nm_per_μm": 0, "efficiency_of_an_ideal_solar_cell_0.5_μm_thick_by_direct_absorption_percent": 0.0}, "measured": ["Measured on PbZr0.5Ti0.5O3 (perovskite, P4mm): electronic permittivity 5.64 (film, spectroscopic ellipsometry).", "Measured on PbZr0.5Ti0.5O3 (alloy, P4mm): refractive index 2.54 (film, ellipsometry at 633 nm)."], "ground_state": {"method": "r²SCAN", "program": "dft", "energy_above_hull_meV_per_atom": 31, "magnetic_order": "none"}, "notes_on_the_results": {"notes": ["Every transition is moved up by 0.76 eV, which makes the least direct gap 3.84 eV, as in HSE06. That is also its band gap.", "The transition across r²SCAN's least direct gap, at Γ, is weak: its Kane energy 2|p|²/m is 0.04 eV, as a mean over polarisations. The first transition at that point whose mean Kane energy is 1 eV or more lies 0.23 eV higher.", "Some polarisation reaches 1 per μm at 3.97 eV, and at 4.07 eV all of them do, a spread of 0.10 eV. The first polarisation lies at 15° from a and the last nearly perpendicular to the ab plane, 81° apart.", "Up to 11 eV, the mean ε₂, smoothed by 0.1 eV, has peaks of 8.7 at 5.7 eV and 9.3 at 7.6 eV.", "Spin–orbit coupling, which is left out, narrows the least direct gap by 0.25 eV, and may move the onsets by as much.", "The remaining notes are on the crystal's structure and ground state.", "Another structure of this formula, one from the Materials Project in space group P4mm, lies 10 meV per atom below the crystal.", "The ground state's band edges weren't searched for again with spin–orbit coupling, so its gap with that may be too wide."]}, "run_times": {"this_property": ["HSE06 single point with band energies (40 atoms, 12 k-points, bands at 4 k-points): 68 s on 16 vCPUs (AMD EPYC).", "r²SCAN single point with independent-particle optics (40 atoms, 32 k-points, 8-point k-mesh for the optics, 334 bands, k·p interpolation between the k-points): 68 s on 16 vCPUs (AMD EPYC).", "r²SCAN single point with independent-particle optics (40 atoms, 32 k-points, 1 k-point for the optics, 102 empty bands): 54 s on 16 vCPUs (AMD EPYC).", "Together these used 51 vCPU-minutes."]}}